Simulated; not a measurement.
{"property": "migration barrier of a dopant or an impurity", "host": "ZrO2", "host_structure": "monoclinic", "guest": "Ni", "defect": "interstitial Ni", "charge": 2, "unpaired_electrons": 0, "choice_of_charge": "A rough first look in r²SCAN tried the charges +2, +1 and 0. This one was taken as the lowest of those over part of the gap. It needn't be the stable one at a given Fermi level.", "definition": "The highest point of the lowest path that was found on which the guest can travel without end in at least one direction, counted from the defect's lowest form (a form is a relaxed local minimum), at a fixed charge and spin. As for diffusion in equilibrium, the path needn't pass through that form, though a guest that starts there has to get out of it first. The guest may take a host atom's site while that atom stays beside it (within 3.3 Å for the lowest form, unless the path has a lower one, and about 4.7 Å on the way, or 0.3 Å more in the larger cell). It leaves out the energy to form the defect, and any trapping at others.", "method": "Plane-wave PAW DFT in our DFT code, on the host's r²SCAN lattice, with the supercell fixed and all atoms free. Forms were relaxed from many starts and joined by climbing-image elastic bands, in r²SCAN at 420 eV, in 96 sites with one mean-value k-point. The search then went on from its low forms and hops in 240 sites with the Γ point. In all it took 295 relaxations and 218 bands in r²SCAN. r²SCAN's barrier is from single points on the deciding structures, at 520 eV with one mean-value k-point. HSE06's adds to each of those the change from r²SCAN to HSE06 in the 96-site cell, where both relaxed the forms and the bands. HSE06 had no search of its own. The barrier has no spin polarisation. Single points at 420 eV, with the searches' k-points, then tested the lowest form and the highest saddle against r²SCAN's triplet and, if that lay under 2.5 eV above, against a start with opposite spins. Warnings about magnetism can come from those. A charged cell has a uniform background, and no correction, which would nearly cancel in a barrier. There is no zero-point, thermal, spin–orbit or added dispersion term.", "known_errors": "Against measured barriers of interstitials, r²SCAN missed 13 in covalent semiconductors, mostly silicon, by 0.11 eV on average (at worst 0.75 too low); 5 of H, Li and He in TiO₂, SnO₂ and In₂O₃ by 0.42 eV on average (at worst 1.15 too low); and 10 loosely measured ones, most in nitrides, by 0.43 eV on average (at worst 1.15 too low). HSE06 did about as well. None was of a halogen or in HfO₂, ZrO₂ or Al₂O₃, and a measured barrier can include trapping or be along a harder direction. The search can miss a lower form or path. A second one, with other random starts and twice the effort, moved 3 of 97 barriers by over 0.1 eV. VASP, on the same structures, came within 0.02 eV of 18 r²SCAN barriers of closed-shell defects in hosts with a gap, on average, and 0.11 at worst.", "doubts": ["Some of these results are doubtful; see the notes after them."], "migration_barrier_eV": {"r2SCAN": 3.71, "HSE06": 3.63}, "r2SCAN_barrier_is_for_travel": "within the (1 0 0) plane", "directions": {"about": "These are r²SCAN's as relaxed, and those by extent count from form A. Directions and planes are in the conventional cell, and stand for their equivalents, which together may span more dimensions than one path does. All but the lowest had a lighter search, and so are upper bounds.", "r2SCAN_barriers_by_extent_of_travel_eV": {"within the (1 0 0) plane": 3.7, "in all three dimensions": 3.88}}, "path": {"about": "Structures and energies here are r²SCAN's as relaxed, before the final single points, and energies count from form A. A letter stands for all of a form's copies by symmetry, and a hop may be taken either way. Up to five of the lowest forms are listed, with those on the path. Other atoms than those named may lie well off their sites.", "forms": {"A": {"r2SCAN_energy_eV": 0.0, "is": "Ni between the sites. Nearest to the guest are 4 O at 1.85 Å."}, "B": {"r2SCAN_energy_eV": 1.31, "is": "Ni between the sites. Nearest to the guest are 4 O at 1.83 to 1.97 Å."}, "C": {"r2SCAN_energy_eV": 1.59, "is": "Ni between the sites. Nearest to the guest are 5 O at 1.80 to 2.17 Å."}, "D": {"r2SCAN_energy_eV": 2.1, "is": "Ni between the sites. Nearest to the guest are 5 O at 1.86 to 2.04 Å."}, "E": {"r2SCAN_energy_eV": 2.24, "is": "Ni between the sites. Nearest to the guest are 4 O at 1.78 to 2.00 Å."}, "F": {"r2SCAN_energy_eV": 2.26, "is": "Ni between the sites, with a displaced Zr atom 2.6 Å from it. Nearest to the guest are 4 O at 1.78 to 1.99 Å."}, "G": {"r2SCAN_energy_eV": 2.26, "is": "Ni between the sites. Nearest to the guest are 4 O at 1.79 to 1.91 Å."}, "H": {"r2SCAN_energy_eV": 2.43, "is": "Ni between the sites, with a displaced Zr atom 2.5 Å from it. Nearest to the guest are 4 O at 1.81 to 1.94 Å."}, "I": {"r2SCAN_energy_eV": 3.26, "is": "Ni between the sites. Nearest to the guest are 4 O at 1.81 to 1.93 Å."}, "J": {"r2SCAN_energy_eV": 3.47, "is": "Ni between the sites, with a displaced Zr atom 2.5 Å from it. Nearest to the guest are 4 O at 1.78 to 1.97 Å."}}, "hops": [{"hop": 1, "between": ["A", "C"], "largest_moves": "Ni by 1.2 Å", "r2SCAN_energies_along_it_eV": [0.0, 0.31, 1.31, 1.74, 1.59]}, {"hop": 2, "between": ["I", "C"], "largest_moves": "Ni by 1.2 Å and Zr by 1.0 Å", "r2SCAN_energies_along_it_eV": [3.26, 3.63, 3.24, 1.97, 1.59]}, {"hop": 3, "between": ["I", "H"], "largest_moves": "Zr by 1.0 Å", "r2SCAN_energies_along_it_eV": [3.26, 3.32, 3.11, 2.56, 2.43]}, {"hop": 4, "between": ["H", "J"], "largest_moves": "Ni by 0.9 Å and O by 0.9 Å", "r2SCAN_energies_along_it_eV": [2.43, 2.93, 3.7, 3.57, 3.47], "is_the_highest": true, "its_moments_or_occupations_change_on_the_way": true}, {"hop": 5, "between": ["J", "F"], "largest_moves": "Ni by 1.1 Å and O by 1.0 Å", "r2SCAN_energies_along_it_eV": [3.47, 3.59, 3.3, 2.93, 2.44, 2.26]}, {"hop": 6, "between": ["F", "G"], "largest_moves": "Zr by 1.1 Å and Ni by 0.9 Å", "r2SCAN_energies_along_it_eV": [2.26, 2.28, 2.74, 2.4, 2.26]}, {"hop": 7, "between": ["B", "G"], "largest_moves": "Ni by 1.0 Å", "r2SCAN_energies_along_it_eV": [1.31, 1.86, 2.52, 2.36, 2.26]}, {"hop": 8, "between": ["A", "B"], "largest_moves": "Ni by 1.3 Å", "r2SCAN_energies_along_it_eV": [0.0, 0.66, 1.72, 1.48, 1.31]}], "a_sequence_of_hops_that_repeats": [1, 2, 3, 4, 5, 6, 7, 8], "at_the_highest_saddle": "Nearest to the guest are 3 O at 1.74 to 1.80 Å.", "in_HSE06": "Its value is from another path than this one, which comes close in r²SCAN."}, "other_spins_with_energies_over_this_lowest_form": [{"unpaired_electrons": 2, "lowest_form_eV": {"r2SCAN": 0.63, "HSE06": 0.44}, "top_of_its_path_eV": {"r2SCAN": 3.06, "HSE06": 2.79}}], "r2SCAN_as_relaxed_by_sites_in_the_supercell_eV": {"96": 3.76, "240": 3.7, "96, for the larger cell's form and saddle": 3.76}, "structures": {"about": "The cells are the host's r²SCAN ones. The atoms are those within 4.5 Å of the guest, in Å from it, as r²SCAN relaxed them. The saddle needn't lie beside the lowest form.", "space_group": "P2_1/c (14)", "conventional_cell_ang": [[5.154, 0.0, 0.0], [0.0, 5.226, 0.0], [-0.872, 0.0, 5.259]], "supercell_ang": [[-3.41, 10.451, -10.518], [3.41, 10.451, 10.518], [14.59, 0.0, 5.259]], "lowest_form": ["Ni 0.00 0.00 0.00", "O 0.45 -1.61 -0.78", "O -0.45 1.61 0.78", "O 0.01 -0.80 1.67", "O -0.01 0.80 -1.67", "Zr -1.92 0.21 1.65", "Zr 1.92 -0.21 -1.65", "O -2.40 -1.27 0.15", "O 2.40 1.27 -0.15", "Zr -1.30 2.45 -1.10", "Zr 1.30 -2.45 1.10", "O -2.85 1.28 -0.06", "O 2.85 -1.28 0.06", "Zr -1.29 -2.85 -1.10", "Zr 1.29 2.85 1.10", "O -1.89 -1.34 -2.48", "O 1.90 1.34 2.48", "O -0.47 -3.46 0.82", "O 0.47 3.46 -0.82", "O -0.97 0.88 3.44", "O 0.97 -0.87 -3.44", "Zr 0.80 -0.17 3.72", "Zr -0.80 0.18 -3.72", "O -2.32 1.35 -2.71", "O 2.33 -1.34 2.70", "Zr -3.50 -0.22 -1.51", "Zr 3.50 0.23 1.51", "O -2.82 -1.33 2.78", "O 2.82 1.33 -2.78", "O -3.35 1.39 2.57", "O 3.35 -1.39 -2.57"], "highest_saddle": ["Ni 0.00 0.00 0.00", "O 0.31 -0.51 1.64", "O -1.76 0.11 0.38", "O 0.93 0.53 -1.45", "Zr 0.52 -1.43 -2.07", "Zr -0.81 1.23 2.12", "O 1.51 -2.07 -0.45", "O -1.26 -0.10 -2.51", "O -1.39 2.63 0.53", "Zr 2.20 -1.54 1.56", "Zr -2.52 1.54 -1.14", "O -1.49 -2.77 0.55", "O 3.24 0.07 0.29", "O 1.00 2.19 2.22", "Zr 2.72 1.61 -1.15", "O 1.45 3.05 -0.44", "O -0.93 2.64 -2.14", "Zr -2.89 -1.53 1.48", "O -0.99 -2.70 -2.22", "Zr 0.11 1.28 -3.45", "O -2.34 -0.01 2.98", "O 1.05 -3.10 2.15", "O -0.05 0.58 4.01", "O 2.83 -0.03 2.92", "O 1.26 -0.51 -3.86", "Zr -0.29 4.16 -0.70", "O 1.91 2.19 -3.10", "O -3.72 -2.17 -0.42", "O 3.70 -0.03 -2.35", "O -1.81 -2.55 3.15", "O -4.19 0.41 -1.46", "O 1.73 -2.89 -2.96"]}, "notes_on_the_results": {"doubts": ["At the highest saddle the closed shell isn't the lowest electronic state. With opposite spins free to part, and no net moment, a single point is lower in r²SCAN by 0.15 eV; in HSE06, on r²SCAN's structure in the smaller cell, by 0.20 eV; in HSE06, at its own highest saddle in the smaller cell, by 0.07 eV. In r²SCAN a state with two unpaired electrons is 0.15 eV lower than the closed shell. The barrier as calculated is the closed shell's, and so may be too high, though another hop, which wasn't tested, could limit its fall.", "If the spin changes on the way, to 2 unpaired electrons, the barrier in r²SCAN could be as low as 3.06 eV. The crossing between the spins wasn't calculated.", "If the spin changes on the way, to 2 unpaired electrons, the barrier in HSE06 could be as low as 2.79 eV. The crossing between the spins wasn't calculated."]}, "warnings_in_any_run_including_those_set_aside": {"cutoff_below_recommended": "The cutoff of 420 eV is below the recommended 500 eV.", "changed_orbitals": "An atom's p, d or f electrons moved to other orbitals or atoms between two SCF runs.", "neb_electronic_states": "The barrier may be based on energies from two different electronic states.", "neb_end_point": "The last end point is at least 0.198 eV higher than another geometry on the same side of the energy maximum, so the barrier from this end point is underestimated.", "changed_spin": "The magnetic moment of an atom or the cell changed by 0.6 Bohr magnetons between two SCF runs.", "lost_moment": "An atom or the cell lost its initial magnetic moment.", "band_order_not_read": "Two electronic states cross at the path's highest point."}, "run_times": ["a first look at one charge, with several r²SCAN relaxations side by side, in our DFT code (97 atoms): 447 s on 16 vCPUs (AMD EPYC).", "a stretch of the search, which is many r²SCAN relaxations and elastic bands, in our DFT code, 11 runs (97 to 241 atoms): 537 to 7,130 s each on 16 vCPUs (AMD EPYC).", "r²SCAN single point, in our DFT code, 6 runs (97 atoms): 17 to 44 s each on 16 vCPUs (AMD EPYC).", "r²SCAN single point, at the higher cutoff and on the finer mesh, in our DFT code, 12 runs (241 atoms): 81 to 214 s each on 16 vCPUs (AMD EPYC).", "relaxations in r²SCAN and then in HSE06, in our DFT code, 2 runs (97 atoms): 126 to 310 s each on 16 vCPUs (AMD EPYC).", "elastic bands in r²SCAN and then in HSE06, with their ends' relaxations, in our DFT code, 10 runs (97 atoms): 467 to 2,976 s each on 16 vCPUs (AMD EPYC).", "HSE06 single point, in our DFT code, 2 runs (97 atoms): 72 to 181 s each on 16 vCPUs (AMD EPYC).", "r²SCAN single points that test a closed shell against spin-polarised states, in our DFT code (241 atoms): 377 s on 16 vCPUs (AMD EPYC).", "r²SCAN and HSE06 single points that test a closed shell against spin-polarised states, in our DFT code, 2 runs (97 atoms): 566 to 579 s each on 16 vCPUs (AMD EPYC).", "elastic bands in r²SCAN and then in HSE06, with their ends' relaxations, in our DFT code (97 atoms): 1,185 s on 32 vCPUs (AMD EPYC)."]}